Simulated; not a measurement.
{"formula": "BiInS2", "space_group": "R-3m", "property": "surface energy and work function", "of": {"face": "(0 0 0 1)", "terminations": ["half a plane of S, with In at 1.46 Å beneath it as cut", "half a plane of S, with Bi at 2.76 Å beneath it as cut"]}, "method": {"name": "r²SCAN+rVV10 on a slab", "program": "dft", "known_error": "In our r²SCAN tests, work functions were 0.2 eV too low on average and up to 0.7 (37 faces of 16 crystals), and five elements' mean surface energies within 21% of measurement; compounds' are untested."}, "notes": ["The surface stress is rough: in our test on one face of a metal, it went from 0.8 to 1.9 N/m with the mesh and the thickness.", "The cut leaves half of one plane on each side, and a face that ends in a whole plane can have very different values.", "The cut breaks 12.5 In–S (2.60 Å) and 4.2 Bi–S (2.76 Å) bonds per nm², for the two new faces together.", "The slab's two sides differ, so its energy and stress are their means, and any pair of numbers is in the order of the terminations.", "The slab is bare and stoichiometric. A learned potential (PET-OMat) chose its cut and starting positions, from which r²SCAN+rVV10 relaxed it, with its middle held. A reconstruction may have been missed, and no other thickness was tried.", "The values leave out spin–orbit coupling."], "caution": "Some of these results are doubtful; see the notes after them.", "structure": {"cell": {"a": 3.726, "c": 25.308}, "sites": [["Bi", "3a", 0, 0, 0], ["In", "3b", 0, 0, 0.5], ["S", "6c", 0, 0, 0.109]], "relaxed_in": "r²SCAN+rVV10", "starting_structure": "a calculated one from the Alexandria database", "slab": {"atoms": 16, "thickness_A": 16.9, "surface_cell": {"a": 3.73, "b": 6.45, "gamma": 90.0}}}, "values": {"mean_surface_energy_J_per_m2": 0.98, "work_function_eV": [5.09, 5.68], "mean_tensile_surface_stress_averaged_over_directions_N_per_m": 0.0, "outer_atoms_move_out_from_slab_middle_A": [{"S": 0.11}, {"S": -0.61}]}, "ground_state": {"method": "r²SCAN+rVV10", "program": "dft", "energy_above_hull_meV_per_atom": 30, "magnetic_order": "none"}, "notes_on_the_results": {"notes": ["Relaxing forms new Bi–S bonds of 2.68 Å in place of severed ones.", "It moves S atoms by up to 2.5 Å, so the values are of a face that has rearranged, and may no longer end as it was cut.", "Another cut of this face gives 0.82 J/m², as the mean of its two sides.", "Another cut of this face gives 1.02 J/m²."]}, "run_times": {"this_property": ["The learned potential PET-OMat, first guess at the structure, which DFT may not use (4 atoms): 9 s on 4 vCPUs (AMD EPYC).", "The learned potential PET-OMat, screening and relaxations of candidate slabs, 3 runs (at most 112 atoms): from 51 s (1 face) to 3.2 min (12 faces) on 16 vCPUs (AMD EPYC), summing to 5.6 min.", "r²SCAN+rVV10 relaxation in a fixed cell, 5 runs (cell with vacuum): from 4 s (8 atoms, 100 k-points, 4 steps) to 49 s (40 atoms, 25 k-points, 9 steps) on 16 vCPUs, summing to 2.6 min.", "r²SCAN+rVV10 single point, 6 runs: from 10 s (16 atoms, 135 k-points, cell with vacuum) to 99 s (40 atoms, 56 k-points, cell with vacuum) on 16 vCPUs, summing to 3.8 min.", "r²SCAN+rVV10 single point, 3 runs: from 22 s (8 atoms, 225 k-points, cell with vacuum) to 61 s (4 atoms, 2,205 k-points) on 4 vCPUs (Intel Xeon), summing to 1.9 min.", "Together these used 3.3 vCPU-hours.", "These runs were for 5 cuts of its faces together."]}}